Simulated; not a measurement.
{"formula": "CaTe", "space_group": "Fm-3m", "property": "electronic permittivity and Born charges", "method": {"name": "HSE06 perturbation theory, with the ions held, on the structure from r²SCAN+rVV10", "program": "dft", "known_error": "In our tests of HSE06 on 19 crystals without moments, the electronic permittivity was typically 2% from the measured one, and at worst 35% too low."}, "notes": ["The indices and the reflectance, at normal incidence, hold well below the gap and above the vibrations, and the polarisability is by Clausius and Mossotti's relation.", "The structure's stability wasn't tested in HSE06.", "The values leave out spin–orbit coupling.", "The remaining notes are on the crystal's structure and ground state.", "The gap in r²SCAN+rVV10 is typically 20 to 30% too narrow, by our tests.", "With spin–orbit coupling a gap in r²SCAN+rVV10 is usually too narrow, so it needn't be nearer the real one than the gap without."], "caution": "The crystal's structure or ground state is in some doubt; see the notes after the results.", "values": {"electronic_permittivity": 5.79, "refractive_index": 2.41, "principal_refractive_indices": [2.407, 2.407, 2.407], "birefringence": 0.0, "reflectance_below_the_gap": 0.171, "electronic_polarisability_Å3_per_formula_unit": 9.39, "electronic_permittivity_tensor": [[5.79, 0, 0], [0, 5.79, 0], [0, 0, 5.79]], "born_charges_e": [{"site": "Ca", "mean": 2.34}, {"site": "Te", "mean": -2.34}]}, "structure": {"cell": {"a": 6.348}, "sites": [["Ca", "4a", 0, 0, 0], ["Te", "4b", 0.5, 0.5, 0.5]], "relaxed_in": "r²SCAN+rVV10", "starting_structure": "a measured one from the Crystallography Open Database"}, "ground_state": {"method": "r²SCAN+rVV10", "program": "dft", "energy_above_hull_meV_per_atom": 0, "magnetic_order": "none"}, "notes_on_the_results": {"notes": ["The remaining notes are on the crystal's structure and ground state.", "Learned potentials relaxed some other structures of this formula and put them higher, and DFT didn't calculate them, so one may still be lower."]}, "run_times": {"this_property": ["HSE06 single point (2 atoms, 4×4×4 k-mesh): 5 s on 16 vCPUs (Intel Xeon).", "HSE06 DFPT permittivity and Born charges with their ground state (2 atoms, 4×4×4 k-mesh, 4×4×4 k-mesh for the field's response in a reduced basis, 3×3×3 k-mesh for the exact exchange in that response): 71 s on 16 vCPUs (Intel Xeon).", "Together these used 20 vCPU-minutes."]}}